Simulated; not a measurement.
{"formula": "SrRh2O4", "space_group": "I4_1", "property": "orbital make-up of the electronic states", "method": {"name": "r²SCAN, with Löwdin's projections of the states", "program": "our DFT code", "known_error": "In our tests on 61 crystals, our DFT code and VASP agreed within 0.05 eV on a centre and 1 point on a share nine times in ten, but another choice of orbitals often changes a share by 10 to 60% of itself, and typically moves a centre by 0.1 eV, or by 0.3 for an early metal's d and 0.7 for a metal's p."}, "notes": ["Our DFT code projects the states on free atoms' orbitals, made orthogonal by Löwdin's method, and our own script averages over energy, so counts and shares are approximate.", "A shell's centre is the mean energy of the middle 80% of its filled states, over all its element's atoms, and its marks are the means around their 10% and 90% points. Its count includes its share of the bonds, so a formally empty shell has one too.", "What a shell has below the lowest energy that is counted, as in the 2s bands of N, O and F, is left out, so its count can be short.", "Energies are from the Fermi level, and states are counted down to −12 eV. A shell may have gaps between its marks, so its centre is a mean and needn't be a level. Weight in a distant band can pull a mark far out, and the centre too.", "Densities of states are of both spins, and are converged to about 5%, except beside narrow peaks and in dips. Those at the Fermi level are averaged over about 0.1 eV, so beside a steep edge they take in its tail.", "The rest of the states lies in shells that aren't named, such as most elements' outer s, or in no orbital, as between the atoms. Most metals' empty p shells aren't projected on, so their neighbours' counts and shares take in part of that weight.", "The empty d shell of Sr is projected on for the shares, and not for the counts.", "The d shell of Sr is wide enough to take in part of the neighbours' states, so its weight at the Fermi level can be too high.", "The remaining notes are on the crystal's structure and ground state.", "Without a U, r²SCAN can turn an insulating oxide or halide with moments into a metal.", "r²SCAN can give a metal moments that are too large, or that the real one lacks, and can choose the wrong order."], "caution": "The crystal's structure or ground state is in some doubt; see the notes after the results.", "structure": {"cell": {"a": 5.975, "c": 10.263}, "sites": [["Sr", "4a", 0, 0, 0], ["Rh", "8b", 0.0099, 0.7129, 0.6292], ["O", "8b", 0.1399, 0.2494, 0.8035], ["O", "8b", 0.1483, 0.7015, 0.4564]], "relaxed_in": "r²SCAN", "starting_structure": "a calculated one from the Alexandria database"}, "values": {"filled_shells": {"Rh 4d": {"electrons_per_atom": 7.3, "centre_eV": -3.03, "lower_mark_eV": -6.2, "upper_mark_eV": -0.5}, "O 2p": {"electrons_per_atom": 4.9, "centre_eV": -3.92, "lower_mark_eV": -6.3, "upper_mark_eV": -1.2}}, "states_at_the_fermi_level_per_eV_per_atom": 0.32, "mean_states_per_eV_per_atom_in_ranges_from_the_fermi_level": {"−1.5 to 0 eV": 0.77, "−0.3 to 0 eV": 0.52, "0 to 0.3 eV": 0.51, "0 to 1.5 eV": 0.38}, "shares_at_the_fermi_level_percent": {"Rh 4d": 61, "O 2p": 34, "Sr 4d": 2, "the rest": 3}, "states_at_the_fermi_level_per_eV_per_atom_of_its_element": {"Sr 4d": 0.04, "Rh 4d": 0.69, "O 2p": 0.19}}, "ground_state": {"method": "r²SCAN", "program": "our DFT code", "energy_above_hull_meV_per_atom": 145, "magnetic_order": "ferromagnetic", "kind_of_order_is_decided_in_this_method": false}, "notes_on_the_results": {"notes": ["Within 1.5 eV of the Fermi level the density of states, per eV and atom and averaged over about 0.1 eV, is highest (0.97) at −0.55 eV. It stays above half of that from −1.68 to −0.12 eV, which reaches beyond those 1.5 eV. Within 1.5 eV of the Fermi level it is lowest (0.000) at the upper end of that range.", "The remaining notes are on the crystal's structure and ground state.", "The crystal's relaxation began in space group I4_1/a with 14 atoms in the primitive cell, and didn't keep that symmetry.", "The crystal lies 145 meV per atom above another structure of this formula, one built by analogy with a form of CaRh₂O₄, in space group Pnma.", "The magnetic order is undecided, since an order that lay near or below parallel spins in rougher runs has no final run on this structure.", "The ground state leaves out spin–orbit coupling, which is strong on Rh, and can change or remove the moments, and with them the order and any gap."]}, "run_times": {"this_property": ["Our DFT code, r²SCAN single point with density of states, 2 runs (28 atoms, 180 k-points, 800-point k-mesh for the density of states, spin-polarised): 10 to 12 min each on 16 vCPUs (Intel Xeon).", "Of these, the runs added for the analysis of the shells (methods run: r²SCAN) used 3.2 vCPU-hours.", "Of these, the runs added for the analysis of the Fermi level (methods run: r²SCAN) used 2.8 vCPU-hours.", "A calculation may also rest on runs that weren't added for it."]}}